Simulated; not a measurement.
{"formula": "Ag2CdO4", "space_group": "I4_1/a", "property": "shifts of the vibrations at Γ with pressure", "method": {"name": "harmonic modes at Γ, from force constants by perturbation theory in r²SCAN, in cells with 2% less and more volume, with the shape and atoms relaxed", "program": "The DFT code, with our own scripts for the modes and their slopes", "known_error": "In our tests on 14 insulators without moments, half of 62 measured slopes, all under 10 cm⁻¹ per GPa, were met within 0.4, and nine in ten within 1.1."}, "notes": ["A Grüneisen parameter is −d ln ν/d ln V, and a slope is that times the frequency over the bulk modulus, both at zero pressure and 0 K.", "In our tests, two codes' Grüneisen parameters differed by up to 0.15 for lines above 170 cm⁻¹, and mostly by up to 0.4 for those from 90 to 150, and none under 90 was compared. For a line near 90 cm⁻¹ that pressure softens fast, they were −5.9 and −4.4.", "Polar modes are taken at their transverse frequencies.", "The remaining notes are on the crystal's structure and ground state.", "The gap of an oxide of Zn, Cd, In or tetravalent Sn in r²SCAN is often half the real one."], "values": {"highest_mode_slope_cm-1_per_GPa": 4.2, "highest_mode_gruneisen_parameter": 0.85, "least_gruneisen_parameter_of_modes_from_50_cm-1": 0.3, "modes": [{"frequency_cm-1": 94, "symmetry": "Au", "allowed_in": "infrared", "gruneisen_parameter": 5.3, "slope_cm-1_per_GPa": 4.1, "kinetic_energy_and_motion": "Cd 69%, Ag 26%"}, {"frequency_cm-1": 104, "symmetry": "Bg", "allowed_in": "Raman", "gruneisen_parameter": 4.6, "slope_cm-1_per_GPa": 3.9, "kinetic_energy_and_motion": "Cd 100%"}, {"frequency_cm-1": 125, "symmetry": "Eg", "allowed_in": "Raman", "gruneisen_parameter": 1.9, "slope_cm-1_per_GPa": 1.9, "kinetic_energy_and_motion": "Cd 98%"}, {"frequency_cm-1": 126, "symmetry": "Eu", "allowed_in": "infrared", "gruneisen_parameter": 1.7, "slope_cm-1_per_GPa": 1.7, "kinetic_energy_and_motion": "Cd 54%, Ag 45%"}, {"frequency_cm-1": 131, "symmetry": "Bu", "allowed_in": "neither Raman nor infrared", "gruneisen_parameter": 1.1, "slope_cm-1_per_GPa": 1.2, "kinetic_energy_and_motion": "Ag 85%, O 15%"}, {"frequency_cm-1": 149, "symmetry": "Eu", "allowed_in": "infrared", "gruneisen_parameter": 0.3, "slope_cm-1_per_GPa": 0.4, "kinetic_energy_and_motion": "Ag 77%"}, {"frequency_cm-1": 154, "symmetry": "Au", "allowed_in": "infrared", "gruneisen_parameter": 1.2, "slope_cm-1_per_GPa": 1.6, "kinetic_energy_and_motion": "Ag 73%, O 27%"}, {"frequency_cm-1": 164, "symmetry": "Au", "allowed_in": "infrared", "gruneisen_parameter": 1.7, "slope_cm-1_per_GPa": 2.2, "kinetic_energy_and_motion": "Ag 96%"}, {"frequency_cm-1": 171, "symmetry": "Bu", "allowed_in": "neither Raman nor infrared", "gruneisen_parameter": 1.25, "slope_cm-1_per_GPa": 1.7, "kinetic_energy_and_motion": "Ag 89%"}, {"frequency_cm-1": 204, "symmetry": "Ag", "allowed_in": "Raman", "gruneisen_parameter": 2.33, "slope_cm-1_per_GPa": 3.9, "kinetic_energy_and_motion": "O 100%"}, {"frequency_cm-1": 211, "symmetry": "Eu", "allowed_in": "infrared", "gruneisen_parameter": 0.69, "slope_cm-1_per_GPa": 1.2, "kinetic_energy_and_motion": "Ag 80%"}, {"frequency_cm-1": 259, "symmetry": "Bg", "allowed_in": "Raman", "gruneisen_parameter": 1.28, "slope_cm-1_per_GPa": 2.7, "kinetic_energy_and_motion": "O 100%"}, {"frequency_cm-1": 261, "symmetry": "Eg", "allowed_in": "Raman", "gruneisen_parameter": 1.79, "slope_cm-1_per_GPa": 3.8, "kinetic_energy_and_motion": "O 98%"}, {"frequency_cm-1": 277, "symmetry": "Bu", "allowed_in": "neither Raman nor infrared", "gruneisen_parameter": 0.44, "slope_cm-1_per_GPa": 1.0, "kinetic_energy_and_motion": "Ag 93%"}, {"frequency_cm-1": 325, "symmetry": "Eu", "allowed_in": "infrared", "gruneisen_parameter": 0.98, "slope_cm-1_per_GPa": 2.6, "kinetic_energy_and_motion": "O 94%"}, {"frequency_cm-1": 350, "symmetry": "Au", "allowed_in": "infrared", "gruneisen_parameter": 0.97, "slope_cm-1_per_GPa": 2.8, "kinetic_energy_and_motion": "O 89%"}, {"frequency_cm-1": 370, "symmetry": "Bu", "allowed_in": "neither Raman nor infrared", "gruneisen_parameter": 1.04, "slope_cm-1_per_GPa": 3.1, "kinetic_energy_and_motion": "O 93%"}, {"frequency_cm-1": 440, "symmetry": "Eg", "allowed_in": "Raman", "gruneisen_parameter": 1.17, "slope_cm-1_per_GPa": 4.2, "kinetic_energy_and_motion": "O 100%; stretches Ag–O"}, {"frequency_cm-1": 454, "symmetry": "Bg", "allowed_in": "Raman", "gruneisen_parameter": 1.43, "slope_cm-1_per_GPa": 5.3, "kinetic_energy_and_motion": "O 100%; stretches Ag–O"}, {"frequency_cm-1": 467, "symmetry": "Ag", "allowed_in": "Raman", "gruneisen_parameter": 1.17, "slope_cm-1_per_GPa": 4.5, "kinetic_energy_and_motion": "O 100%; stretches Ag–O"}, {"frequency_cm-1": 500, "symmetry": "Bu", "allowed_in": "neither Raman nor infrared", "gruneisen_parameter": 1.12, "slope_cm-1_per_GPa": 4.5, "kinetic_energy_and_motion": "O 85%; stretches Ag–O"}, {"frequency_cm-1": 518, "symmetry": "Eu", "allowed_in": "infrared", "gruneisen_parameter": 0.91, "slope_cm-1_per_GPa": 3.8, "kinetic_energy_and_motion": "O 77%, Ag 23%; stretches Ag–O"}, {"frequency_cm-1": 535, "symmetry": "Ag", "allowed_in": "Raman", "gruneisen_parameter": 0.86, "slope_cm-1_per_GPa": 3.8, "kinetic_energy_and_motion": "O 100%; stretches Ag–O"}, {"frequency_cm-1": 542, "symmetry": "Au", "allowed_in": "infrared", "gruneisen_parameter": 1.01, "slope_cm-1_per_GPa": 4.5, "kinetic_energy_and_motion": "O 75%, Ag 25%; stretches Ag–O"}, {"frequency_cm-1": 549, "symmetry": "Eg", "allowed_in": "Raman", "gruneisen_parameter": 0.79, "slope_cm-1_per_GPa": 3.5, "kinetic_energy_and_motion": "O 100%; stretches Ag–O"}, {"frequency_cm-1": 583, "symmetry": "Bg", "allowed_in": "Raman", "gruneisen_parameter": 0.81, "slope_cm-1_per_GPa": 3.8, "kinetic_energy_and_motion": "O 100%; stretches Ag–O"}, {"frequency_cm-1": 597, "symmetry": "Eu", "allowed_in": "infrared", "gruneisen_parameter": 0.79, "slope_cm-1_per_GPa": 3.9, "kinetic_energy_and_motion": "O 85%; stretches Ag–O"}, {"frequency_cm-1": 602, "symmetry": "Au", "allowed_in": "infrared", "gruneisen_parameter": 0.85, "slope_cm-1_per_GPa": 4.1, "kinetic_energy_and_motion": "O 84%, Ag 16%; stretches Ag–O"}, {"frequency_cm-1": 612, "symmetry": "Bu", "allowed_in": "neither Raman nor infrared", "gruneisen_parameter": 0.85, "slope_cm-1_per_GPa": 4.2, "kinetic_energy_and_motion": "O 89%; stretches Ag–O"}], "bulk_modulus_GPa": 123, "percent_change_of_axes_for_1_percent_of_volume": {"a": 0.37, "c": 0.27}}, "structure": {"origin_choice": 2, "cell": {"a": 5.874, "c": 10.033}, "sites": [["Ag", "8c", 0, 0, 0], ["Cd", "4b", 0, 0.25, 0.625], ["O", "16f", 0.1541, 0.0503, 0.8245]], "relaxed_in": "r²SCAN", "starting_structure": "a guess, made by putting other elements into another crystal's structure, and relaxing or resizing it with learned potentials"}, "ground_state": {"method": "r²SCAN", "program": "dft", "energy_above_hull_meV_per_atom": 0, "magnetic_order": "none"}, "notes_on_the_results": {"notes": ["A separate calculation of its harmonic spectrum, by frozen waves, found no imaginary mode at its own wavevectors."]}, "run_times": {"this_property": ["r²SCAN relaxation in a fixed cell, 5 runs (14 atoms, 245 k-points): from 7 s (2 steps) to 13 s (4 steps) on 16 vCPUs (AMD EPYC), summing to 49 s.", "r²SCAN DFPT Γ-point phonons with their ground state, 3 runs (14 atoms, 128 k-points): 31 to 38 s each on 16 vCPUs (AMD EPYC), summing to 1.8 min.", "Together these used 41 vCPU-minutes."]}}